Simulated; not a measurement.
{"formula": "Ag5CuF8", "space_group": "I-4", "property": "relaxed structure and formation energy", "method": {"name": "r²SCAN", "program": "dft", "known_error": "On oxides and halides in our tests, it missed measured formation enthalpies by 0.07 eV per atom and volumes by 1% on average. Its competing phases and elements may have used any of our builds. Put on one zero, their energies agreed within 0.13 meV per atom in nine of ten, but about one magnetic run in fifty ended in another state."}, "notes": ["The hull is built from a list of measured and predicted phases of these elements, in the same method. Most of those were relaxed by a learned potential and then loosely by DFT, which in a few left the potential's cell as it was.", "In our tests the cohesive energies of 22 transition metals missed by 0.4 eV per atom on average, and a compound carries its elements' errors in proportion.", "A label such as Ag1 counts that element's sites, in the structure's order.", "The formation energy is relative to fcc Ag, fcc Cu and F₂ molecules.", "Our list of phases has no other structure of this formula, so none was compared.", "r²SCAN can choose the wrong magnetic order, or give one to a crystal that really has none."], "caution": "Some of these results are doubtful; see the notes after them.", "values": {"formation_energy_eV_per_atom": -1.339, "energy_above_hull_meV_per_atom": 23, "cohesive_energy_eV_per_atom": 3.14, "band_gap_eV": 0.42, "gap_is_direct": false, "least_direct_gap_eV": 0.75, "density_g_per_cm3": 6.85, "volume_Å3_per_atom": 13.07, "magnetic_order": "ferromagnetic", "kind_of_order_is_decided_in_this_method": false, "net_moment_μB_per_formula_unit": 2.0, "dimensions_of_bonding": 3, "is_polar": false, "nearest_neighbours_Å": {"Cu–F": 1.91, "Ag–F": 2.16}, "neighbours": {"Ag1": "8 F (4 at 2.16 and 4 at 2.75 Å)", "Ag2": "8 F at 2.32 to 2.82 Å and 2 Ag at 3.10 Å", "Cu": "8 F (4 at 1.91 and 4 at 2.78 Å)", "F1": "1 Cu at 1.91 Å and 5 Ag at 2.32 to 2.82 Å", "F2": "5 Ag at 2.16 to 2.76 Å and 1 Cu at 2.78 Å"}, "shortest_distances_of_other_pairs_Å": {"Ag–Cu": 3.42}, "lowest_mixture_of_other_formulas": [{"formula": "Ag3CuF6", "space_group": "P2_1/c", "share_of_atoms": 0.714, "formation_energy_eV_per_atom": -1.444, "structure_is_from": "OQMD"}, {"formula": "AgF", "space_group": "P6_3/mmc", "share_of_atoms": 0.286, "formation_energy_eV_per_atom": -1.159, "structure_is_from": "our own calculations"}], "energy_above_that_mixture_meV_per_atom": 23}, "structure": {"cell": {"a": 6.758, "c": 8.011}, "sites": [["Ag", "2a", 0, 0, 0], ["Ag", "8g", 0.0813, 0.2405, 0.6203], ["Cu", "2c", 0, 0.5, 0.25], ["F", "8g", 0.0495, 0.2252, 0.283], ["F", "8g", 0.0668, 0.3061, 0.9489]], "relaxed_in": "r²SCAN", "before_relaxation": {"source": "a calculated one from the Alexandria database", "space_group": "I-4", "cell": {"a": 6.925, "c": 8.305}, "sites": [["Ag", "2a", 0, 0, 0], ["Ag", "8g", 0.0642, 0.2397, 0.6199], ["Cu", "2c", 0, 0.5, 0.25], ["F", "8g", 0.0303, 0.2257, 0.2856], ["F", "8g", 0.0576, 0.3061, 0.9402]]}}, "notes_on_the_results": {"notes": ["DFT reaches this structure both by itself and after a learned potential has taken the relaxation's first steps. No distortion of lower symmetry was looked for, except any that an order of spins or orbitals brings, so the crystal may be unstable against one.", "Through its 8 F, Ag1 shares faces with 8 Ag, edges with 4 Cu, and corners with 8 Ag. Through its 8 F, Ag2 shares faces with 6 Ag and 2 Cu, edges with 4 Ag, and corners with 6 Ag and 2 Cu. Through its 8 F, Cu shares faces with 8 Ag, edges with 4 Ag, and corners with 8 Ag.", "The AgF in the mixture lies 20 meV per atom below a measured form, which is in space group Fm-3m (COD 9008598).", "The relaxed crystal is itself among the listed phases, one from Alexandria.", "The magnetic order is undecided, since the lowest states are too close to rank with confidence.", "The gap depends on the order: in r²SCAN and on the same k-points, another state, with opposed spins and no net moment, has a gap that is 0.12 eV wider.", "The band gap runs from the top of the valence bands at Γ in the majority spin to the bottom of the conduction bands at the zone-boundary point k = (0, 0, 1) in the other. The least direct gap within one spin lies at the zone-boundary point k = (0.5, 0, 0.5). Here k is in the reciprocal axes of the conventional cell.", "Without a U, the gap in r²SCAN of a compound with moments on an open d shell can be several times too narrow."]}, "run_times": {"relaxation_and_ground_state": ["The learned potential PET-MAD, first guess at the structure, which DFT may not use (14 atoms): 14 s on 4 vCPUs (Intel Xeon).", "r²SCAN single point, 8 runs (14 atoms): from 15 s (108 k-points, light settings) to 35 s (192 k-points, spin-polarised) on 4 vCPUs (AMD EPYC), summing to 3.1 min.", "r²SCAN single point, 9 runs (spin-polarised): from 16 s (14 atoms, 6×6×6 k-mesh) to 47 s (56 atoms, 48 k-points) on 16 vCPUs (AMD EPYC), summing to 4.8 min.", "r²SCAN relaxation, 2 runs (14 atoms, spin-polarised, 6 steps): 15 s (4×4×4 k-mesh) and 17 s (108 k-points) on 16 vCPUs (AMD EPYC).", "r²SCAN single point with band energies, 3 runs (14 atoms, 192 k-points, spin-polarised): from 11 s (bands at 15 k-points) to 28 s (bands at 129 k-points) on 16 vCPUs (AMD EPYC), summing to 58 s.", "Together these used 1.9 vCPU-hours."]}}